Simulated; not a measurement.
{"formula": "C10H15N3O8", "space_group": "P1", "property": "Bader charges", "method": {"name": "r²SCAN+rVV10, with Bader's analysis of the density", "program": "our DFT code", "known_error": "In our tests on over 100 crystals, our DFT code's and VASP's mean charges of an element differed by 0.01 e in the median, and by about 0.3 e at most, in perchlorates, where our DFT code's match a calculation with all the electrons."}, "notes": ["Sites are numbered by element in the order of the structure's list, and are given only where an element's atoms differ by 0.05 e or more.", "A Bader charge is not an oxidation state: in a salt it's usually smaller, and in an alloy it also counts how the atoms share the space.", "Our own script averages the atoms' charges, and gives any maximum of the density on a bond between two like atoms of a non-metal or metalloid to those atoms.", "The remaining notes are on the crystal's structure and ground state.", "In a crystal of molecules, the gap in r²SCAN+rVV10 was typically 35 to 45% narrower than by G₀W₀ in our tests."], "structure": {"cell": {"a": 5.199, "b": 7.636, "c": 8.178, "alpha": 71.05, "beta": 76.94, "gamma": 80.51}, "sites": [["C", "1a", 0, 0, 0], ["C", "1a", 0.0265, 0.0727, 0.1501], ["C", "1a", 0.5199, 0.4144, 0.2788], ["C", "1a", 0.5498, 0.1104, 0.333], ["C", "1a", 0.7328, 0.3396, 0.6309], ["C", "1a", 0.7794, 0.1713, 0.2237], ["C", "1a", 0.7991, 0.5409, 0.5776], ["C", "1a", 0.8457, 0.5731, 0.7451], ["C", "1a", 0.8764, 0.815, 0.0774], ["C", "1a", 0.9456, 0.7633, 0.6931], ["H", "1a", 0.0984, 0.9558, 0.2541], ["H", "1a", 0.1791, 0.1695, 0.0983], ["H", "1a", 0.2019, 0.4385, 0.765], ["H", "1a", 0.2072, 0.2642, 0.4451], ["H", "1a", 0.2663, 0.9039, 0.8079], ["H", "1a", 0.3486, 0.0989, 0.8276], ["H", "1a", 0.4, 0.8972, 0.9794], ["H", "1a", 0.4517, 0.5562, 0.2756], ["H", "1a", 0.4877, 0.9726, 0.3921], ["H", "1a", 0.6251, 0.6331, 0.5359], ["H", "1a", 0.6542, 0.5729, 0.8346], ["H", "1a", 0.8235, 1.0296, 0.6306], ["H", "1a", 0.8896, 0.4544, 0.1219], ["H", "1a", 0.8795, 0.1023, 0.9135], ["H", "1a", 0.9983, 0.5945, 0.3326], ["O", "1a", 0.0201, 0.4324, 0.8319], ["O", "1a", 0.0355, 0.6688, 0.0993], ["O", "1a", 0.0317, 0.5775, 0.4502], ["O", "1a", 0.1802, 0.784, 0.6729], ["O", "1a", 0.516, 0.3019, 0.731], ["O", "1a", 0.6291, 0.8231, 0.1219], ["O", "1a", 0.7541, 0.8993, 0.6714], ["O", "1a", 0.9035, 0.2226, 0.5753], ["N", "1a", 0.2694, 0.9732, 0.8966], ["N", "1a", 0.3931, 0.2637, 0.3644], ["N", "1a", 0.7523, 0.3613, 0.1924]], "relaxed_in": "r²SCAN+rVV10", "starting_structure": "a measured one from the Crystallography Open Database"}, "values": {"mean_charges_e": {"C": 0.86, "H": 0.35, "O": -1.25, "N": -1.3}, "charges_of_unlike_sites_e": {"C1": 0.31, "C2": 0.05, "C3": 1.1, "C4": 0.43, "C5": 1.72, "C6": 0.44, "C7": 0.54, "C8": 0.59, "C9": 1.75, "C10": 1.69, "H1": 0.06, "H2": 0.06, "H3": 0.63, "H4": 0.56, "H5": 0.51, "H6": 0.52, "H7": 0.52, "H8": 0.23, "H9": 0.15, "H10": 0.07, "H11": 0.07, "H12": 0.66, "H13": 0.55, "H14": 0.09, "H15": 0.62, "O1": -1.19, "O2": -1.28, "O3": -1.19, "O4": -1.26, "O5": -1.29, "O6": -1.29, "O7": -1.25, "O8": -1.27, "N1": -1.17, "N2": -1.37, "N3": -1.35}, "mean_basin_volumes_Å3": {"C": 6.7, "H": 3.9, "O": 16.2, "N": 13.2}}, "ground_state": {"method": "r²SCAN+rVV10", "program": "our DFT code", "energy_above_hull_meV_per_atom": 161, "magnetic_order": "none"}, "notes_on_the_results": {"notes": ["The remaining notes are on the crystal's structure and ground state.", "Its volume ends 6% smaller than in the measured structure from which it began. The calculation leaves out thermal and zero-point expansion."]}, "run_times": {"this_property": ["Our DFT code, r²SCAN+rVV10 single point with Bader charges (36 atoms, 140 k-points): 21 s on 16 vCPUs (AMD EPYC)."]}}